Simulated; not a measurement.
{"formula": "YIrGa3", "space_group": "Pm-3m", "property": "Bader charges", "method": {"name": "r²SCAN, with Bader's analysis of the density", "program": "our DFT code", "known_error": "In our tests on over 100 crystals, our DFT code's and VASP's mean charges of an element differed by 0.01 e in the median, and by about 0.3 e at most, in perchlorates, where our DFT code's match a calculation with all the electrons."}, "notes": ["Sites are numbered by element in the order of the structure's list, and are given only where an element's atoms differ by 0.05 e or more.", "A Bader charge is not an oxidation state: in a salt it's usually smaller, and in an alloy it also counts how the atoms share the space.", "Our own script averages the atoms' charges, and gives any maximum of the density on a bond between two like atoms of a non-metal or metalloid to those atoms.", "Electrons between the atoms, as in an electride, count as an atom's unless the density has a maximum there.", "The values leave out spin–orbit coupling."], "structure": {"cell": {"a": 6.387}, "sites": [["Y", "3c", 0, 0.5, 0.5], ["Ir", "3d", 0.5, 0, 0], ["Ga", "1b", 0.5, 0.5, 0.5], ["Ga", "8g", 0.2105, 0.2105, 0.2105]], "relaxed_in": "r²SCAN", "starting_structure": "a calculated one from the Alexandria database"}, "values": {"mean_charges_e": {"Y": 1.62, "Ir": -1.51, "Ga": -0.04}, "charges_of_unlike_sites_e": {"Ga1": -0.71, "Ga2": 0.05}, "mean_basin_volumes_Å3": {"Y": 14.6, "Ir": 22.5, "Ga": 16.6}}, "ground_state": {"method": "r²SCAN", "program": "our DFT code", "energy_above_hull_meV_per_atom": 42, "magnetic_order": "none"}, "run_times": {"this_property": ["Our DFT code, r²SCAN single point with Bader charges (15 atoms, 500 k-points): 36 s on 4 vCPUs (AMD EPYC)."]}}